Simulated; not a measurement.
{"formula": "BiCu3S3", "space_group": "P2_12_12_1", "property": "an insulator's gap by self-consistent GW, the same whatever the starting functional", "method": {"name": "QSGW, starting from the crystal as relaxed in r²SCAN", "program": "Our DFT code; VASP 6.6.1", "in_general": "Quasiparticle self-consistent GW iterates the levels and orbitals until they reproduce themselves, so it doesn't depend on the starting functional. Its screening lacks the attraction between electrons and holes and is too weak, so its gaps were 0.55 eV wider than measured ones on average over 154 crystals (Großmann and colleagues, 2025). Spin–orbit coupling and phonons, which both narrow gaps, are left out. Our DFT code calculates the first step and VASP the further cycles. Our own scripts extrapolate the first step in plane waves and k-points, add the cycles' change, corrected for their coarse mesh, and interpolate onto denser bands."}, "structure": {"cell": {"a": 6.659, "b": 7.73, "c": 10.46}, "sites": [["Bi", "4a", 0.1232, 0.1961, 0.263], ["Cu", "4a", 0.0256, 0.5599, 0.5417], ["Cu", "4a", 0.0645, 0.1734, 0.5962], ["Cu", "4a", 0.1282, 0.3637, 0.9145], ["S", "4a", 0.0932, 0.8088, 0.4271], ["S", "4a", 0.1019, 0.8271, 0.0585], ["S", "4a", 0.118, 0.5514, 0.7491]], "relaxed_in": "r²SCAN", "starting_structure": "a measured one from the Crystallography Open Database"}, "values": {"band_gap_by_QSGW_in_eV": null, "least_direct_gap_by_QSGW_in_eV": null}, "notes_on_the_results": {"notes": ["QSGW: no result. The GW run didn't finish."]}, "run_times": {"this_calculation": ["Our DFT code, G₀W₀@HSE06 quasiparticle energies with their ground state (28 atoms, 4 k-points, 1,403 bands, 100 eV screening cutoff): 93 s on 16 vCPUs (AMD EPYC).", "Our DFT code, G₀W₀@HSE06 quasiparticle energies with their ground state (28 atoms, 12 k-points, 1,403 bands, 100 eV screening cutoff): 2.6 min on 60 vCPUs (AMD EPYC).", "Our DFT code, G₀W₀@r²SCAN quasiparticle energies with their ground state, 2 runs (28 atoms, 2 k-points): 36 s (1,403 bands, 100 eV screening cutoff) and 59 s (1,511 bands, 105 eV screening cutoff) on 4 vCPUs (AMD EPYC).", "Our DFT code, G₀W₀@r²SCAN quasiparticle energies with their ground state (28 atoms, 2 k-points, 2,787 bands, 165 eV screening cutoff): 82 s on 16 vCPUs (AMD EPYC).", "Our DFT code, G₀W₀@r²SCAN quasiparticle energies with their ground state (28 atoms, 2 k-points, 5,322 bands, 260 eV screening cutoff): 2.9 min on 60 vCPUs (AMD EPYC).", "Our DFT code, r²SCAN single point with band energies (28 atoms, 54 k-points, bands at 4 k-points): 32 s on 16 vCPUs (Intel Xeon)."]}}